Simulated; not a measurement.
{"formula": "CaFeZrNbO7", "space_group": "C2/c", "property": "Bader charges", "method": {"name": "r²SCAN+U (U = 2.5 eV on Fe), with Bader's analysis of the density", "program": "our DFT code", "known_error": "In our tests on over 100 crystals, our DFT code's and VASP's mean charges of an element differed by 0.01 e in the median, and by about 0.3 e at most, in perchlorates, where our DFT code's match a calculation with all the electrons."}, "notes": ["Sites are numbered by element in the order of the structure's list, and are given only where an element's atoms differ by 0.05 e or more.", "A Bader charge is not an oxidation state: in a salt it's usually smaller, and in an alloy it also counts how the atoms share the space.", "Our own script averages the atoms' charges, and gives any maximum of the density on a bond between two like atoms of a non-metal or metalloid to those atoms.", "The remaining notes are on the crystal's structure and ground state.", "In our tests on oxides, the gap in r²SCAN with a U missed measured ones by 0.5 eV on average, and was about as often too wide as too narrow.", "r²SCAN+U can choose the wrong magnetic order, or give one to a crystal that really has none."], "values": {"mean_charges_e": {"Ca": 1.63, "Fe": 1.92, "Zr": 2.69, "Nb": 2.9, "O": -1.31}, "charges_of_unlike_sites_e": {"Fe1": 1.87, "Fe2": 1.98, "O1": -1.33, "O2": -1.34, "O3": -1.29, "O4": -1.27, "O5": -1.26, "O6": -1.34, "O7": -1.3}, "mean_basin_volumes_Å3": {"Ca": 11.6, "Fe": 8.2, "Zr": 10.2, "Nb": 8.8, "O": 13.3}}, "structure": {"cell": {"a": 12.638, "b": 7.423, "c": 11.466, "beta": 100.64}, "sites": [["Ca", "8f", 0.1239, 0.1228, 0.0012], ["Fe", "4e", 0, 0.0451, 0.25], ["Fe", "4e", 0, 0.6331, 0.25], ["Zr", "8f", 0.1126, 0.3758, 0.473], ["Nb", "8f", 0.2461, 0.3671, 0.2453], ["O", "8f", 0.0027, 0.3786, 0.9227], ["O", "8f", 0.0294, 0.1378, 0.403], ["O", "8f", 0.103, 0.1567, 0.7817], ["O", "8f", 0.113, 0.4461, 0.2923], ["O", "8f", 0.1994, 0.1284, 0.2114], ["O", "8f", 0.2067, 0.422, 0.0712], ["O", "8f", 0.2077, 0.1811, 0.5848]], "relaxed_in": "r²SCAN+U (U = 2.5 eV on Fe)", "starting_structure": "a calculated one from the Materials Project"}, "ground_state": {"method": "r²SCAN+U", "program": "our DFT code", "energy_above_hull_meV_per_atom": 12, "magnetic_order": "antiferromagnetic"}, "notes_on_the_results": {"notes": ["The remaining notes are on the crystal's structure and ground state.", "The crystal's relaxation began in space group P-1 with 44 atoms in the primitive cell, and ended within 0.03 Å of the higher symmetry of space group C2/c."]}, "run_times": {"this_property": ["Our DFT code, r²SCAN+U single point with Bader charges (88 atoms, 50 k-points, spin-polarised): 6.5 min on 32 vCPUs (AMD EPYC)."]}}